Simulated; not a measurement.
{"formula": "KPbTiCl6", "space_group": "Cc", "property": "refractive index and optical absorption", "method": {"name": "r²SCAN+U+rVV10 by independent particles, moved to HSE06's gap, without excitons, local fields, phonons or spin–orbit coupling", "program": "dft", "known_error": "We have no test on magnets, and in our tests on 54 other crystals with direct gaps over 1.2 eV, it missed the refractive index measured below the gap by 3% on average."}, "notes": ["In a magnet one shift for all transitions is crude, and those within an ion's own shell, which colour many such crystals, are missing. If p, d or f levels of Pb form a band edge, spin–orbit coupling mixes them, which can brighten a weak or forbidden transition, though not one that parity forbids, and can shrink the spread between polarisations.", "The onsets share the error of HSE06's gap. In our tests on 44 magnetic insulators of 3d metals, HSE06 missed the measured gap, mostly an edge of absorption, by 0.7 eV on average, and was usually too wide.", "Coordinates of k are in the reciprocal axes of the conventional cell.", "The remaining notes are on the crystal's structure and ground state.", "In our tests on five chlorides and bromides, the gap in r²SCAN with a U was up to 1.5 eV too narrow.", "r²SCAN+U+rVV10 can choose the wrong magnetic order, or give one to a crystal that really has none.", "A U can give moments to a compound with one d electron that really has none, as it does the metal SrVO₃, and VO₂, whose ions really pair.", "With a U, an order of the d orbitals can distort a crystal far more than it really does."], "caution": "The crystal's structure or ground state is in some doubt; see the notes after the results.", "values": {"refractive_index_at_long_wavelengths": 1.92, "electronic_permittivity": 3.68, "refractive_index_at_589_nm": 1.97, "refractive_index_at_589_nm_by_polarisation": {"at 6° from c": 1.92, "nearly perpendicular to the bc plane": 1.98, "along b": 2.01}, "birefringence_at_long_wavelengths": 0.077, "birefringence_at_589_nm": 0.09, "abbe_number": 21, "onset_of_direct_absorption_at_1_per_μm_eV": 2.82, "onset_above_band_gap_eV": 0.09, "onset_of_direct_absorption_at_10_per_μm_eV": 4.6, "direct_absorption_at_589_nm_per_μm": 0, "efficiency_of_an_ideal_solar_cell_0.5_μm_thick_by_direct_absorption_percent": 2.7}, "structure": {"cell": {"a": 6.97, "b": 11.838, "c": 11.243, "beta": 90.61}, "sites": [["K", "4a", 0, 0, 0], ["Pb", "4a", 0.0047, 0.3274, 0.2003], ["Ti", "4a", 0.4986, 0.1647, 0.1534], ["Cl", "4a", 0.0762, 0.1724, 0.767], ["Cl", "4a", 0.2099, 0.1179, 0.2644], ["Cl", "4a", 0.2129, 0.4624, 0.7638], ["Cl", "4a", 0.2696, 0.2808, 0.5253], ["Cl", "4a", 0.2795, 0.2779, 0.0274], ["Cl", "4a", 0.4401, 0.0041, 0.0246]], "relaxed_in": "r²SCAN+U+rVV10 (U = 1.4 eV on Ti)", "starting_structure": "a calculated one from the Alexandria database"}, "ground_state": {"method": "r²SCAN+U+rVV10", "program": "dft", "energy_above_hull_meV_per_atom": 14, "magnetic_order": "ferromagnetic", "kind_of_order_is_decided_in_this_method": false}, "notes_on_the_results": {"notes": ["Every transition is moved up by 0.95 eV, which makes the least direct gap 2.75 eV, as in HSE06. The band gap in HSE06 is 2.73 eV, and without phonons nothing is absorbed between the two.", "The transition across r²SCAN+U+rVV10's least direct gap, at a point near k = (0.45, 0, 0.13), is weak: its Kane energy 2|p|²/m is 0.01 eV, as a mean over polarisations. No transition at that point up to 3.0 eV higher has a mean Kane energy of 1 eV.", "Some polarisation reaches 1 per μm at 2.77 eV, and at 2.90 eV all of them do, a spread of 0.13 eV. The first polarisation lies at 14° from a and the last along c, 77° apart.", "Up to 10 eV, the mean ε₂, smoothed by 0.1 eV, has peaks of 2.0 at 5.1 eV and 6.4 at 6.9 eV.", "Sunlight (AM1.5G) offers 3.7 mA/cm² above the band gap of 2.73 eV, of which a film 500 nm thick on a mirror, with no reflection at its front, absorbs 1.2. With only the radiative loss of a perfect absorber with that gap, a film's efficiency would be 2.7%.", "The remaining notes are on the crystal's structure and ground state.", "The crystal's relaxation moved far from the starting structure.", "The crystal's relaxation began in space group P-31c with 18 atoms in the primitive cell, and didn't keep that symmetry.", "The magnetic order is undecided, since the lowest states are too close to rank with confidence.", "The gap depends on the order: in r²SCAN+U+rVV10 and on the same k-points, another state, with opposed spins and no net moment, has a gap that is 0.07 eV wider."]}, "run_times": {"this_property": ["HSE06 single point with band energies (18 atoms, 18 k-points, bands at 7 k-points, spin-polarised): 2.2 min on 16 vCPUs (Intel Xeon).", "r²SCAN+U+rVV10 single point with independent-particle optics (18 atoms, 96 k-points, 172 bands, k·p interpolation between the k-points, spin-polarised): 4.7 min on 16 vCPUs (Intel Xeon).", "r²SCAN+U+rVV10 single point with independent-particle optics (18 atoms, 96 k-points, 1 k-point for the optics, 42 empty bands, spin-polarised): 4.2 min on 16 vCPUs (Intel Xeon).", "Together these used 3.0 vCPU-hours."]}}